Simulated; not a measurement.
{"material": "amorphous Tm₂O₃ on Si", "family": "amorphous insulators on silicon, germanium and other cubic channels", "design": {"channel": "Si", "host": "Tm", "guest": null, "share": 0.1, "nitrogen": 0}, "what": "one periodic stack of amorphous Tm₂O₃ and Si(001), with two interfaces", "formula": "Tm44O82Si88", "method": "A stack is periodic, with two abrupt interfaces on Si(001), and has no native oxide, interlayer, hydrogen or fixed charge. The insulator has just enough extra anions to take the electrons of the faces' cut bonds. The insulator was melted and quenched between the faces by the learned potential PET-MAD, with every mass set to 25 u, under restraints that keep the channel whole, its back bonds free of anions, the anions apart and the film unpolarised. Then r²SCAN relaxed it for up to about eight steps at one k-point, with the channel's inner planes held, and lined up the two sides by the potentials at their atoms. The insulator's edges are medians over 6 cells of the glass alone, which PET-MAD quenched and r²SCAN relaxed. They are from PBE0 with 1/ε∞ of exact exchange, in one snapshot of PET-MAD's zero-point and 300 K vibrations. The channel's edges are HSE06's at r²SCAN's lattice, with the valence edge raised as spin–orbit coupling raises r²SCAN's. The code is our DFT code, but for the channel's lattice and spin–orbit shift and the glass's ε∞, which are VASP's.", "check_against_measurements": {"summary": "This method failed its check, against internal photoemission from one group on 12 channels and photoemission from seven groups on silicon. Between channels, a change in the insulator's conduction edge over the channel's valence edge was 0.68 eV off (root mean square), where 0.5 was allowed and predicting no change gives 0.70. A change of insulator was 0.69 eV off for electrons, against 0.64, and 0.87 for holes, against 0.92. Without silica, both were about twice as far off as predicting no change. Against internal photoemission, the conduction edges of insulators other than silica lay 0.5 eV too low on silicon, on average, and 0.5 eV too high on germanium. Barriers for holes were 0.7 eV too high on average, and Al₂O₃'s and HfO₂'s on silicon 0.9 to 2.3 eV too high. Nine of the alloy channels weren't compared, SiGe among them. The channel's gap, which the barrier for electrons subtracts, is unchecked, as are the density, the permittivity and the bonds.", "properties": {}}, "known_limit": "Where our DFT code holds a lanthanide's 4f shell in the core, it uses pslibrary's PAW files with an added f projector. That projector was set by agreement with VASP, so a repeat in VASP isn't wholly independent.", "caveats": ["The potential feels no long-range field, and it sets where the ions near the interface end up, and so the interface's dipole. Melting eight pairs again in r²SCAN moved their mean barriers by up to 0.7 eV, and the standard errors leave that out.", "A stack has a gap if r²SCAN gives it over 0.3 eV at its one k-point. The others are averaged in, and the mean is unsound if they are the majority.", "The learned potential treated Tm as Lu. DFT has Tm with its 4f shell in the core, so the edges leave out any 4f levels.", "By our own rule, a cell is partly crystallised if its cations' strongest Bragg peak is over half a perfect crystal's. Glassy ones have 0.15 to 0.4 of it, and some lie between.", "The hybrid's gaps of these glasses can miss those of real films by about 2 eV either way. Silica's is 9.9 eV against a measured 8.9 (Afanas'ev and Stesmans, 2000)."], "this_stack": {"electron_barrier_ev": 2.038, "hole_barrier_ev": 2.504, "r2scan_gap_at_one_k_point_ev": 1.215}, "mean_of_all_stacks": {"electron_barrier_ev": 1.926, "hole_barrier_ev": 2.613, "percent_with_a_gap": 90.0}, "partly_crystallised": false, "strongest_bragg_peak_of_the_cations": 0.481, "mean_atom_of_the_channel_faces": {"bonds_to_insulator_anions": 2.0, "bonds_to_insulator_cations": 0.0, "bonds_along_the_face": 0.0, "share_with_under_four_bonds": 0.0}, "largest_force_left_ev_angstrom": 0.079, "quench_ps": 14.1, "structure_from_learned_potential": {"lattice_angstrom": [[10.88, 0.0, 0.0], [0.0, 10.88, 0.0], [0.0, 0.0, 30.129]], "sites_fractional": [["Si", 0.9848, 0.9752, 0.456], ["Si", 0.2513, 0.2632, 0.4523], ["Si", 0.9624, 0.4882, 0.458], ["Si", 0.2672, 0.7553, 0.4386], ["Si", 0.4599, 0.9703, 0.4515], ["Si", 0.7577, 0.2708, 0.4593], ["Si", 0.4568, 0.4821, 0.453], ["Si", 0.7622, 0.7758, 0.4555], ["Si", 0.1109, 0.3797, 0.4105], ["Si", 0.3646, 0.1231, 0.4074], ["Si", 0.1177, 0.8753, 0.4045], ["Si", 0.3779, 0.6163, 0.3987], ["Si", 0.6184, 0.3772, 0.4118], ["Si", 0.8712, 0.1257, 0.4134], ["Si", 0.6221, 0.8806, 0.4093], ["Si", 0.8621, 0.6266, 0.4093], ["Si", 0.995, 0.2479, 0.3641], ["Si", 0.2451, 0.9999, 0.3604], ["Si", 0.9945, 0.7439, 0.3618], ["Si", 0.2406, 0.4928, 0.3605], ["Si", 0.4991, 0.2479, 0.3637], ["Si", 0.7493, 0.0037, 0.3637], ["Si", 0.5065, 0.7517, 0.3606], ["Si", 0.7429, 0.4987, 0.3631], ["Si", 0.125, 0.125, 0.316], ["Si", 0.375, 0.375, 0.316], ["Si", 0.125, 0.625, 0.316], ["Si", 0.375, 0.875, 0.316], ["Si", 0.625, 0.125, 0.316], ["Si", 0.875, 0.375, 0.316], ["Si", 0.625, 0.625, 0.316], ["Si", 0.875, 0.875, 0.316], ["Si", 0.0, 0.0, 0.2708], ["Si", 0.25, 0.25, 0.2708], ["Si", 0.0, 0.5, 0.2708], ["Si", 0.25, 0.75, 0.2708], ["Si", 0.5, 0.0, 0.2708], ["Si", 0.75, 0.25, 0.2708], ["Si", 0.5, 0.5, 0.2708], ["Si", 0.75, 0.75, 0.2708], ["Si", 0.125, 0.375, 0.2257], ["Si", 0.375, 0.125, 0.2257], ["Si", 0.125, 0.875, 0.2257], ["Si", 0.375, 0.625, 0.2257], ["Si", 0.625, 0.375, 0.2257], ["Si", 0.875, 0.125, 0.2257], ["Si", 0.625, 0.875, 0.2257], ["Si", 0.875, 0.625, 0.2257], ["Si", 0.0, 0.25, 0.1805], ["Si", 0.25, 0.0, 0.1805], ["Si", 0.0, 0.75, 0.1805], ["Si", 0.25, 0.5, 0.1805], ["Si", 0.5, 0.25, 0.1805], ["Si", 0.75, 0.0, 0.1805], ["Si", 0.5, 0.75, 0.1805], ["Si", 0.75, 0.5, 0.1805], ["Si", 0.125, 0.125, 0.1354], ["Si", 0.375, 0.375, 0.1354], ["Si", 0.125, 0.625, 0.1354], ["Si", 0.375, 0.875, 0.1354], ["Si", 0.625, 0.125, 0.1354], ["Si", 0.875, 0.375, 0.1354], ["Si", 0.625, 0.625, 0.1354], ["Si", 0.875, 0.875, 0.1354], ["Si", 0.0085, 0.9955, 0.0924], ["Si", 0.2487, 0.2508, 0.0905], ["Si", 0.0001, 0.4995, 0.0872], ["Si", 0.254, 0.7477, 0.0866], ["Si", 0.5009, 0.9996, 0.0894], ["Si", 0.7494, 0.2525, 0.0894], ["Si", 0.4947, 0.5061, 0.0888], ["Si", 0.7551, 0.7444, 0.0901], ["Si", 0.125, 0.369, 0.0422], ["Si", 0.3772, 0.1307, 0.0455], ["Si", 0.1301, 0.8791, 0.0431], ["Si", 0.3791, 0.6292, 0.0361], ["Si", 0.623, 0.3835, 0.0451], ["Si", 0.8903, 0.1262, 0.05], ["Si", 0.6287, 0.8692, 0.0464], ["Si", 0.8784, 0.6263, 0.0401], ["Si", 0.0183, 0.2219, 0.9963], ["Si", 0.2398, 0.0255, 0.9993], ["Si", 0.9919, 0.7732, 0.9961], ["Si", 0.2683, 0.4695, 0.9964], ["Si", 0.4855, 0.2715, 0.0001], ["Si", 0.7828, 0.9805, 0.0113], ["Si", 0.536, 0.7429, 0.9913], ["Si", 0.7276, 0.5197, 0.9967], ["Tm", 0.2131, 0.0415, 0.7211], ["O", 0.7461, 0.8287, 0.8777], ["Tm", 0.6891, 0.9841, 0.8228], ["O", 0.9666, 0.8116, 0.5725], ["Tm", 0.1057, 0.7264, 0.5339], ["O", 0.006, 0.5702, 0.8782], ["O", 0.2776, 0.5589, 0.6664], ["Tm", 0.7553, 0.1578, 0.6409], ["O", 0.9016, 0.2163, 0.5878], ["O", 0.0732, 0.1919, 0.7481], ["O", 0.7462, 0.4796, 0.5518], ["O", 0.4476, 0.7004, 0.8084], ["Tm", 0.5359, 0.7165, 0.8764], ["Tm", 0.0835, 0.5692, 0.8045], ["Tm", 0.4385, 0.2405, 0.6327], ["Tm", 0.6747, 0.3948, 0.8229], ["Tm", 0.2538, 0.7058, 0.7124], ["O", 0.3781, 0.3676, 0.9793], ["Tm", 0.0664, 0.8874, 0.6398], ["O", 0.1731, 0.8199, 0.7667], ["O", 0.6822, 0.2316, 0.504], ["O", 0.4371, 0.3851, 0.684], ["Tm", 0.5016, 0.0261, 0.9192], ["O", 0.6026, 0.1416, 0.7906], ["O", 0.7371, 0.058, 0.9684], ["O", 0.4321, 0.4414, 0.5933], ["O", 0.2057, 0.2203, 0.5011], ["Tm", 0.987, 0.3788, 0.8891], ["O", 0.4816, 0.3593, 0.8462], ["O", 0.7705, 0.3426, 0.7621], ["O", 0.2056, 0.4889, 0.948], ["O", 0.2496, 0.8896, 0.6729], ["Tm", 0.5803, 0.3869, 0.5495], ["O", 0.8938, 0.2372, 0.6832], ["Tm", 0.8349, 0.9633, 0.915], ["O", 0.879, 0.8793, 0.9838], ["O", 0.5574, 0.4895, 0.7685], ["O", 0.4627, 0.7136, 0.5998], ["Tm", 0.4732, 0.5634, 0.6494], ["O", 0.3074, 0.9904, 0.9528], ["Tm", 0.2618, 0.0543, 0.546], ["O", 0.8741, 0.367, 0.4756], ["O", 0.6908, 0.0823, 0.8879], ["Tm", 0.9501, 0.3708, 0.7374], ["O", 0.9033, 0.9908, 0.6356], ["O", 0.3481, 0.3787, 0.466], ["O", 0.1981, 0.0535, 0.8267], ["O", 0.7485, 0.0252, 0.701], ["O", 0.6204, 0.2498, 0.5981], ["O", 0.3762, 0.0246, 0.7613], ["Tm", 0.1914, 0.6493, 0.9031], ["Tm", 0.8299, 0.5948, 0.6651], ["O", 0.0107, 0.9913, 0.8898], ["Tm", 0.2832, 0.3881, 0.5449], ["O", 0.5475, 0.2153, 0.9555], ["O", 0.4139, 0.0489, 0.5958], ["O", 0.9527, 0.7338, 0.8099], ["Tm", 0.9213, 0.0205, 0.5659], ["Tm", 0.3818, 0.6924, 0.5391], ["O", 0.3733, 0.8471, 0.4596], ["O", 0.4018, 0.5877, 0.8969], ["O", 0.2391, 0.5453, 0.7584], ["O", 0.1297, 0.1233, 0.9797], ["Tm", 0.5929, 0.6924, 0.7503], ["Tm", 0.3404, 0.3872, 0.899], ["Tm", 0.5625, 0.0266, 0.7264], ["O", 0.2523, 0.1924, 0.6735], ["O", 0.6121, 0.8756, 0.7719], ["Tm", 0.7388, 0.2503, 0.9322], ["O", 0.0446, 0.004, 0.504], ["Tm", 0.147, 0.2448, 0.8101], ["O", 0.3783, 0.1549, 0.8864], ["Tm", 0.4013, 0.879, 0.6288], ["Tm", 0.8103, 0.665, 0.5587], ["O", 0.9446, 0.2569, 0.9509], ["Tm", 0.2615, 0.3835, 0.7113], ["Tm", 0.5725, 0.1005, 0.5519], ["O", 0.2052, 0.8011, 0.8586], ["O", 0.3117, 0.3011, 0.7793], ["Tm", 0.0529, 0.908, 0.8265], ["O", 0.78, 0.7466, 0.7083], ["O", 0.1241, 0.3597, 0.5865], ["O", 0.4878, 0.9228, 0.858], ["O", 0.7102, 0.7295, 0.5021], ["O", 0.6781, 0.5858, 0.8463], ["O", 0.8773, 0.8711, 0.4674], ["O", 0.0286, 0.9534, 0.7103], ["Tm", 0.6135, 0.3611, 0.7179], ["O", 0.4494, 0.6999, 0.7053], ["O", 0.5489, 0.9188, 0.6676], ["Tm", 0.3406, 0.8684, 0.8102], ["O", 0.1166, 0.0571, 0.5956], ["O", 0.8814, 0.9909, 0.7977], ["O", 0.4767, 0.5325, 0.504], ["O", 0.0585, 0.7317, 0.9516], ["O", 0.2249, 0.6787, 0.4817], ["O", 0.0491, 0.7066, 0.6713], ["Tm", 0.9027, 0.0832, 0.7348], ["Tm", 0.958, 0.7671, 0.737], ["O", 0.7393, 0.7068, 0.6191], ["O", 0.5172, 0.8179, 0.9451], ["O", 0.4666, 0.0164, 0.502], ["O", 0.7673, 0.4398, 0.9548], ["O", 0.6635, 0.5052, 0.6762], ["O", 0.8042, 0.3296, 0.8722], ["O", 0.6341, 0.631, 0.9798], ["O", 0.9891, 0.5537, 0.5068], ["O", 0.9603, 0.5667, 0.7412], ["O", 0.2587, 0.8485, 0.5559], ["Tm", 0.0638, 0.2261, 0.6375], ["O", 0.0131, 0.386, 0.8097], ["Tm", 0.1201, 0.5347, 0.6279], ["Tm", 0.4273, 0.1731, 0.8163], ["Tm", 0.3882, 0.5089, 0.8063], ["O", 0.4108, 0.2426, 0.5507], ["O", 0.2216, 0.5921, 0.5647], ["Tm", 0.9197, 0.3911, 0.5562], ["Tm", 0.8427, 0.6687, 0.862], ["Tm", 0.7318, 0.8806, 0.6504], ["O", 0.151, 0.2674, 0.8839], ["Tm", 0.1903, 0.0801, 0.9001], ["O", 0.0837, 0.3969, 0.6787], ["O", 0.5784, 0.1899, 0.6824], ["O", 0.2266, 0.4945, 0.8506], ["O", 0.9323, 0.5391, 0.6038], ["O", 0.7174, 0.0068, 0.5854]]}, "structure_after_r2scan": {"lattice_angstrom": [[10.88, 0.0, 0.0], [0.0, 10.88, 0.0], [0.0, 0.0, 30.129]], "sites_fractional": [["Si", 0.9901, 0.966, 0.4554], ["Si", 0.2499, 0.265, 0.4514], ["Si", 0.9624, 0.4909, 0.4576], ["Si", 0.2712, 0.7542, 0.4379], ["Si", 0.4602, 0.9743, 0.4504], ["Si", 0.7603, 0.2714, 0.4581], ["Si", 0.4592, 0.48, 0.4517], ["Si", 0.7618, 0.7736, 0.455], ["Si", 0.1109, 0.3826, 0.4103], ["Si", 0.3632, 0.1245, 0.4067], ["Si", 0.12, 0.8713, 0.4033], ["Si", 0.3806, 0.6159, 0.3981], ["Si", 0.6201, 0.3758, 0.411], ["Si", 0.8759, 0.1238, 0.4146], ["Si", 0.6232, 0.8823, 0.4095], ["Si", 0.8612, 0.6262, 0.4087], ["Si", 0.9959, 0.2483, 0.3641], ["Si", 0.2454, 0.9996, 0.3599], ["Si", 0.9939, 0.7425, 0.3611], ["Si", 0.2416, 0.4933, 0.3601], ["Si", 0.4988, 0.2476, 0.363], ["Si", 0.7517, 0.0038, 0.3638], ["Si", 0.508, 0.7532, 0.3604], ["Si", 0.7432, 0.4982, 0.3623], ["Si", 0.125, 0.125, 0.316], ["Si", 0.375, 0.375, 0.316], ["Si", 0.125, 0.625, 0.316], ["Si", 0.375, 0.875, 0.316], ["Si", 0.625, 0.125, 0.316], ["Si", 0.875, 0.375, 0.316], ["Si", 0.625, 0.625, 0.316], ["Si", 0.875, 0.875, 0.316], ["Si", 0.0, 0.0, 0.2708], ["Si", 0.25, 0.25, 0.2708], ["Si", 0.0, 0.5, 0.2708], ["Si", 0.25, 0.75, 0.2708], ["Si", 0.5, 0.0, 0.2708], ["Si", 0.75, 0.25, 0.2708], ["Si", 0.5, 0.5, 0.2708], ["Si", 0.75, 0.75, 0.2708], ["Si", 0.125, 0.375, 0.2257], ["Si", 0.375, 0.125, 0.2257], ["Si", 0.125, 0.875, 0.2257], ["Si", 0.375, 0.625, 0.2257], ["Si", 0.625, 0.375, 0.2257], ["Si", 0.875, 0.125, 0.2257], ["Si", 0.625, 0.875, 0.2257], ["Si", 0.875, 0.625, 0.2257], ["Si", 0.0, 0.25, 0.1805], ["Si", 0.25, 0.0, 0.1805], ["Si", 0.0, 0.75, 0.1805], ["Si", 0.25, 0.5, 0.1805], ["Si", 0.5, 0.25, 0.1805], ["Si", 0.75, 0.0, 0.1805], ["Si", 0.5, 0.75, 0.1805], ["Si", 0.75, 0.5, 0.1805], ["Si", 0.125, 0.125, 0.1354], ["Si", 0.375, 0.375, 0.1354], ["Si", 0.125, 0.625, 0.1354], ["Si", 0.375, 0.875, 0.1354], ["Si", 0.625, 0.125, 0.1354], ["Si", 0.875, 0.375, 0.1354], ["Si", 0.625, 0.625, 0.1354], ["Si", 0.875, 0.875, 0.1354], ["Si", 0.0086, 0.9951, 0.0919], ["Si", 0.2494, 0.2502, 0.0905], ["Si", 0.0007, 0.4992, 0.0875], ["Si", 0.2542, 0.7473, 0.0868], ["Si", 0.5015, 0.999, 0.09], ["Si", 0.7507, 0.2517, 0.0897], ["Si", 0.4953, 0.5058, 0.0888], ["Si", 0.7557, 0.7439, 0.0906], ["Si", 0.1233, 0.367, 0.0421], ["Si", 0.3815, 0.1319, 0.0458], ["Si", 0.1321, 0.8787, 0.0426], ["Si", 0.3788, 0.6288, 0.0359], ["Si", 0.6262, 0.3838, 0.0458], ["Si", 0.8878, 0.1243, 0.0493], ["Si", 0.6272, 0.8673, 0.0475], ["Si", 0.8809, 0.6286, 0.0407], ["Si", 0.021, 0.2156, 0.9964], ["Si", 0.2459, 0.0251, 0.0002], ["Si", 0.9913, 0.7762, 0.9956], ["Si", 0.2672, 0.4683, 0.997], ["Si", 0.4887, 0.2747, 0.0005], ["Si", 0.7764, 0.9796, 0.011], ["Si", 0.5381, 0.7405, 0.9922], ["Si", 0.7319, 0.521, 0.9983], ["Tm", 0.2224, 0.0428, 0.7221], ["O", 0.7628, 0.8385, 0.8791], ["Tm", 0.6996, 0.9804, 0.8233], ["O", 0.974, 0.813, 0.5753], ["Tm", 0.1164, 0.7531, 0.5323], ["O", 0.0226, 0.5699, 0.8783], ["O", 0.2854, 0.5587, 0.6656], ["Tm", 0.7634, 0.1605, 0.6403], ["O", 0.9083, 0.2178, 0.587], ["O", 0.0834, 0.1956, 0.7486], ["O", 0.7518, 0.4805, 0.5518], ["O", 0.4576, 0.6969, 0.8101], ["Tm", 0.5427, 0.7139, 0.8778], ["Tm", 0.0924, 0.5715, 0.8055], ["Tm", 0.4448, 0.2411, 0.6317], ["Tm", 0.6866, 0.4019, 0.8241], ["Tm", 0.2592, 0.706, 0.7121], ["O", 0.3791, 0.3692, 0.9805], ["Tm", 0.0749, 0.891, 0.641], ["O", 0.1859, 0.8234, 0.7672], ["O", 0.6831, 0.2332, 0.5028], ["O", 0.4461, 0.385, 0.6839], ["Tm", 0.518, 0.0267, 0.9211], ["O", 0.6143, 0.1392, 0.7894], ["O", 0.7227, 0.0518, 0.9679], ["O", 0.439, 0.4416, 0.5919], ["O", 0.2029, 0.2225, 0.5001], ["Tm", 0.0008, 0.3794, 0.8901], ["O", 0.4937, 0.3617, 0.8467], ["O", 0.7807, 0.3444, 0.7632], ["O", 0.2051, 0.4868, 0.9482], ["O", 0.2584, 0.8915, 0.6734], ["Tm", 0.5886, 0.3887, 0.5474], ["O", 0.8988, 0.2423, 0.6834], ["Tm", 0.8489, 0.9753, 0.9158], ["O", 0.8787, 0.8833, 0.9843], ["O", 0.5716, 0.4919, 0.7696], ["O", 0.4724, 0.7114, 0.5996], ["Tm", 0.4823, 0.5627, 0.6492], ["O", 0.3178, 0.9913, 0.9543], ["Tm", 0.2763, 0.0633, 0.5465], ["O", 0.8753, 0.3682, 0.4748], ["O", 0.704, 0.0906, 0.8867], ["Tm", 0.96, 0.3729, 0.7385], ["O", 0.9131, 0.999, 0.636], ["O", 0.3502, 0.3773, 0.4652], ["O", 0.2125, 0.057, 0.8265], ["O", 0.757, 0.0264, 0.7003], ["O", 0.6248, 0.2482, 0.5958], ["O", 0.3869, 0.0264, 0.7613], ["Tm", 0.2013, 0.6498, 0.9038], ["Tm", 0.8394, 0.5942, 0.6659], ["O", 0.025, 0.9943, 0.8889], ["Tm", 0.2861, 0.3914, 0.5443], ["O", 0.5511, 0.2253, 0.9549], ["O", 0.4293, 0.0474, 0.5965], ["O", 0.9643, 0.7344, 0.8126], ["Tm", 0.9315, 0.022, 0.566], ["Tm", 0.388, 0.689, 0.5395], ["O", 0.3747, 0.8505, 0.4578], ["O", 0.4081, 0.5885, 0.9008], ["O", 0.2451, 0.5445, 0.758], ["O", 0.1348, 0.1206, 0.9798], ["Tm", 0.6029, 0.692, 0.7496], ["Tm", 0.3519, 0.3871, 0.9001], ["Tm", 0.5712, 0.0266, 0.7258], ["O", 0.2581, 0.194, 0.6729], ["O", 0.6145, 0.8756, 0.7724], ["Tm", 0.7439, 0.2559, 0.9325], ["O", 0.0583, 0.9776, 0.5038], ["Tm", 0.1626, 0.25, 0.8106], ["O", 0.393, 0.153, 0.887], ["Tm", 0.4093, 0.8773, 0.6283], ["Tm", 0.8201, 0.6653, 0.5587], ["O", 0.9467, 0.2453, 0.9502], ["Tm", 0.2683, 0.3842, 0.7099], ["Tm", 0.5827, 0.0972, 0.5514], ["O", 0.2191, 0.8021, 0.859], ["O", 0.3275, 0.3037, 0.7784], ["Tm", 0.0672, 0.9097, 0.8266], ["O", 0.787, 0.7481, 0.7089], ["O", 0.1274, 0.364, 0.5859], ["O", 0.5031, 0.923, 0.8592], ["O", 0.7123, 0.7265, 0.502], ["O", 0.6923, 0.5925, 0.8493], ["O", 0.8784, 0.8676, 0.4672], ["O", 0.0378, 0.9551, 0.7106], ["Tm", 0.6223, 0.3594, 0.7189], ["O", 0.4555, 0.6975, 0.7057], ["O", 0.559, 0.9146, 0.6676], ["Tm", 0.3569, 0.8687, 0.8102], ["O", 0.1244, 0.0596, 0.5946], ["O", 0.8914, 0.9803, 0.795], ["O", 0.48, 0.5288, 0.503], ["O", 0.0496, 0.7353, 0.949], ["O", 0.2317, 0.6794, 0.4817], ["O", 0.0572, 0.7086, 0.672], ["Tm", 0.9106, 0.0851, 0.7347], ["Tm", 0.962, 0.7719, 0.7394], ["O", 0.7478, 0.7049, 0.6198], ["O", 0.5231, 0.8174, 0.9461], ["O", 0.467, 0.0216, 0.501], ["O", 0.7779, 0.4436, 0.9563], ["O", 0.6711, 0.5072, 0.6782], ["O", 0.8149, 0.3383, 0.874], ["O", 0.6364, 0.6294, 0.9803], ["O", 0.9899, 0.5554, 0.5063], ["O", 0.9684, 0.5704, 0.743], ["O", 0.2734, 0.8536, 0.5572], ["Tm", 0.0696, 0.2296, 0.637], ["O", 0.0233, 0.3869, 0.8108], ["Tm", 0.1259, 0.5418, 0.6266], ["Tm", 0.4412, 0.1721, 0.8171], ["Tm", 0.3963, 0.5053, 0.8044], ["O", 0.4016, 0.2371, 0.5528], ["O", 0.224, 0.6001, 0.5642], ["Tm", 0.9277, 0.3929, 0.5553], ["Tm", 0.8579, 0.6736, 0.8675], ["Tm", 0.7415, 0.8807, 0.6498], ["O", 0.1647, 0.2673, 0.8849], ["Tm", 0.2051, 0.08, 0.9005], ["O", 0.089, 0.4007, 0.6779], ["O", 0.5874, 0.1901, 0.681], ["O", 0.2402, 0.4913, 0.8507], ["O", 0.9361, 0.5382, 0.6041], ["O", 0.7283, 0.0047, 0.5845]]}, "definitions": "The barrier for holes is the channel's valence edge less the insulator's, and that for electrons is the insulator's conduction edge less the channel's. By our own rule, the glass's valence edge passes over one filled level for every 20 anions, which in oxides usually puts it 0.2 to 0.7 eV under the highest, and with nitrogen can put it further. Its conduction edge passes over up to as many empty levels that are spread over fewer than ten atoms.", "run_times": ["r²SCAN and HSE06 on the channel's crystal in our DFT code (8 atoms): 26 s on 16 vCPUs (Intel Xeon).", "melt, quench and vibrations of the glass with PET-MAD, 6 runs (100 atoms): 1,040 to 2,305 s each on 4 vCPUs (AMD EPYC, Intel Xeon).", "r²SCAN relaxation of the glass in our DFT code, 6 runs (100 atoms): 101 to 878 s each on 16 vCPUs (AMD EPYC, Intel Xeon).", "levels of the glass in our DFT code, once with HSE06 and twice with dielectric-dependent PBE0, 6 runs (100 atoms): 205 to 472 s each on 16 vCPUs (AMD EPYC, Intel Xeon).", "melt and quench of the insulator on the channel with PET-MAD, 10 runs (214 atoms): 409 to 1,300 s each on 16 vCPUs (AMD EPYC, Intel Xeon).", "r²SCAN relaxation of the stack in our DFT code, 10 runs (214 atoms): 147 to 475 s each on 16 vCPUs (AMD EPYC, Intel Xeon)."]}